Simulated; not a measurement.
{"material": "amorphous Hf₆₃Al₂₃Zr₁₄ oxide", "family": "amorphous high-κ oxides", "design": {"base": "Hf", "second": "Al", "second_percent": 23, "third": "Zr", "third_percent": 14, "fourth": null, "fourth_percent": 0, "nitrogen": 0}, "nominal_atomic_percent": {"Al": 7.97, "Hf": 21.84, "O": 65.34, "Zr": 4.85}, "method": "One cell of this glass, which learned potentials quenched from the melt and DFT then relaxed. One cell's values scatter about the glass's. Springs kept the hot anions from pairing. So fast a quench leaves more disorder than a real glass has, and the composition may really crystallise or unmix. VASP then calculated the cells in r²SCAN+rVV10 at one k-point, without spin. A cell counts as relaxed if no force is over 0.15 eV/Å. A learned potential proposes how the ions follow a strain or a field, and directions in which it slides are pinned. That can leave one cell's modulus a fifth too high. The moduli are Voigt's averages, an upper bound. Neighbours are counted within 1.32 times the cation's usual distance to its three nearest anions, and their means are over the cations. The mean bond length averages each kind of bond's median. The formation energy is from the elements' crystals and molecules, whose runs had their own cutoff and k-meshes, with no correction. The electrons' responses are plain r²SCAN's. The spectrum is of independent electrons on a finer mesh, with the empty bands raised by HSE06's shift. Tauc's line is fitted where α is 30,000 to 200,000 per cm, and no gap is given where it ends well below the cells' lowest transitions. The index is at 633 nm, from ε∞ in a finite field, with that spectrum's dispersion.", "check_against_measurements": {"summary": "Against measurements on dense films and bulk glasses of oxides and oxynitrides, this method's mean error, and its root-mean-square error in a change, were: density 1% low and 5% (45 cases); Young's modulus 18% low and 21% (29 cases); index 1% high and 3% (34 cases); dielectric constant κ 3% low and 37% (76 cases); Tauc gap 13% low and 23% (31 cases, and 1 with no value). Over amorphous materials of all sorts, they were 1% high and 2% for 50 bond lengths, and 1% high and 13% for 53 coordination numbers. No formation energy or thermal conductivity was compared.", "properties": {"density": {"bar": "met", "least_change_taken_as_resolved": "12%"}, "Young's modulus": {"bar": "missed, with an error in a change of 21% (23% among films), against a bar of 11% and 64% for predicting no change", "least_change_taken_as_resolved": "26%"}, "refractive index": {"bar": "missed, with an error in a change of 4.1% among films, against a bar of 3.5% and 19% for predicting no change", "least_change_taken_as_resolved": "7%"}, "dielectric constant κ": {"bar": "missed, with an error in a change of 37% (45% among films), against a bar of 15% and 90% for predicting no change", "least_change_taken_as_resolved": "57%"}, "Tauc gap": {"bar": "missed, with an error in a change of 23%, against a bar of 9% and 39% for predicting no change", "least_change_taken_as_resolved": "26%"}, "mean bond length": {"bar": "missed, with an error in a change of 2.7% among films, against a bar of 2% and 22% for predicting no change", "least_change_taken_as_resolved": "4%"}, "mean coordination number": {"bar": "missed, with an error in a change of 13% (15% among films), against a bar of 10% and 69% for predicting no change", "least_change_taken_as_resolved": "17%"}}}, "atoms_in_the_cell": {"Al": 8, "Hf": 22, "O": 66, "Zr": 5}, "density_g_per_cm3": 7.799, "youngs_modulus_gpa": 150.412, "mean_coordination": 6.057, "mean_bond_length_angstrom": 2.056, "formation_energy_ev_per_atom": -3.622, "bulk_modulus_gpa": 133.049, "shear_modulus_gpa": 57.34, "failures": [], "structure_from_the_learned_potential": {"cubic_cell_side_angstrom": 10.652, "positions_angstrom": {"Al": [[10.422, 8.483, 2.725], [10.225, 4.302, 6.303], [1.104, 8.119, 8.42], [8.132, 5.619, 7.938], [9.05, 9.932, 4.459], [0.533, 5.114, 9.098], [9.776, 7.924, 10.166], [8.9, 7.936, 6.909]], "Hf": [[6.013, 9.472, 4.908], [3.945, 9.004, 10.05], [2.019, 3.796, 1.589], [7.545, 6.654, 4.473], [2.799, 9.547, 2.657], [0.406, 1.234, 3.058], [0.918, 7.364, 5.068], [9.755, 2.626, 0.194], [5.7, 7.427, 1.605], [7.249, 4.71, 0.959], [4.419, 7.212, 7.459], [8.022, 10.508, 1.211], [3.759, 4.223, 9.509], [1.39, 1.571, 7.692], [6.851, 8.088, 9.325], [6.943, 2.627, 8.979], [5.074, 4.018, 3.281], [4.972, 1.563, 1.145], [3.821, 1.228, 4.802], [5.711, 4.073, 6.33], [1.76, 6.932, 1.044], [2.49, 4.694, 6.304]], "O": [[3.741, 7.902, 1.605], [2.022, 8.72, 0.064], [10.386, 7.677, 1.147], [8.297, 3.857, 9.976], [5.759, 4.13, 9.845], [5.5, 2.432, 7.514], [0.106, 7.865, 6.919], [8.193, 8.544, 5.302], [7.164, 6.706, 0.306], [4.276, 2.079, 3.033], [6.378, 2.83, 4.81], [0.824, 10.04, 1.976], [9.102, 3.858, 1.668], [9.157, 3.734, 5.039], [6.243, 3.123, 1.741], [8.105, 1.552, 7.439], [6.361, 0.395, 1.957], [1.204, 1.849, 1.158], [0.059, 9.307, 9.297], [2.807, 0.826, 6.545], [4.317, 5.135, 7.389], [9.439, 1.198, 1.675], [6.428, 8.013, 3.365], [8.444, 9.167, 10.387], [7.488, 0.186, 4.701], [8.52, 6.272, 6.278], [8.241, 1.242, 10.06], [10.562, 0.349, 7.107], [0.612, 6.813, 9.628], [5.195, 0.316, 6.04], [0.558, 3.951, 10.388], [8.861, 9.422, 2.708], [6.523, 6.615, 7.974], [5.451, 7.977, 5.982], [4.341, 9.937, 3.863], [2.803, 8.255, 8.165], [9.868, 4.825, 7.942], [5.485, 5.489, 1.896], [0.045, 9.165, 4.464], [0.665, 5.328, 5.33], [0.936, 3.173, 6.596], [5.2, 9.448, 8.434], [8.801, 7.088, 8.841], [1.643, 7.829, 3.071], [0.808, 5.437, 2.031], [9.717, 1.015, 4.519], [3.058, 2.629, 8.464], [2.766, 0.111, 9.163], [7.934, 5.523, 2.902], [5.922, 5.4, 4.778], [5.5, 1.288, 9.796], [3.839, 3.371, 5.407], [5.863, 9.03, 0.309], [2.042, 5.067, 8.225], [8.036, 9.228, 7.804], [2.153, 0.542, 3.855], [7.382, 4.083, 7.425], [3.578, 2.988, 0.478], [0.706, 3.193, 3.238], [4.679, 7.181, 9.596], [2.742, 5.384, 0.243], [0.19, 1.322, 9.473], [9.883, 6.867, 3.836], [2.739, 6.708, 5.889], [3.456, 10.636, 1.047], [3.224, 4.539, 2.979]], "Zr": [[1.4, 0.094, 0.023], [4.443, 0.76, 7.975], [9.203, 0.076, 8.495], [8.076, 1.971, 5.449], [9.957, 4.811, 3.241]]}}, "structure_relaxed_by_dft": {"cubic_cell_side_angstrom": 10.638, "positions_angstrom": {"Al": [[10.402, 8.473, 2.73], [10.199, 4.316, 6.295], [1.104, 8.107, 8.416], [8.117, 5.605, 7.936], [9.042, 9.928, 4.466], [0.534, 5.109, 9.095], [9.762, 7.91, 10.164], [8.894, 7.918, 6.91]], "Hf": [[6.013, 9.455, 4.893], [3.94, 8.998, 10.047], [2.024, 3.788, 1.59], [7.558, 6.648, 4.459], [2.805, 9.532, 2.655], [0.41, 1.218, 3.054], [0.928, 7.356, 5.066], [9.742, 2.615, 0.194], [5.697, 7.413, 1.598], [7.24, 4.702, 0.954], [4.399, 7.206, 7.445], [7.996, 10.49, 1.204], [3.753, 4.239, 9.487], [1.394, 1.567, 7.687], [6.843, 8.078, 9.306], [6.93, 2.619, 8.971], [5.067, 4.022, 3.274], [4.952, 1.562, 1.143], [3.825, 1.224, 4.789], [5.697, 4.065, 6.323], [1.764, 6.919, 1.056], [2.48, 4.669, 6.305]], "O": [[3.739, 7.895, 1.595], [2.02, 8.703, 0.065], [10.371, 7.67, 1.156], [8.29, 3.853, 9.954], [5.755, 4.128, 9.824], [5.497, 2.419, 7.496], [0.108, 7.858, 6.917], [8.18, 8.531, 5.304], [7.156, 6.692, 0.299], [4.234, 2.097, 3.01], [6.343, 2.807, 4.79], [0.83, 10.014, 1.981], [9.076, 3.821, 1.673], [9.138, 3.742, 5.027], [6.226, 3.117, 1.727], [8.107, 1.561, 7.442], [6.342, 0.403, 1.973], [1.214, 1.84, 1.155], [0.06, 9.296, 9.291], [2.813, 0.829, 6.529], [4.311, 5.124, 7.379], [9.453, 1.163, 1.648], [6.421, 7.994, 3.359], [8.435, 9.143, 10.38], [7.486, 0.187, 4.725], [8.518, 6.256, 6.274], [8.214, 1.235, 10.062], [10.552, 0.339, 7.089], [0.606, 6.806, 9.623], [5.193, 0.304, 6.03], [0.555, 3.946, 10.384], [8.845, 9.419, 2.713], [6.51, 6.605, 7.957], [5.433, 7.957, 5.96], [4.357, 9.949, 3.837], [2.801, 8.267, 8.168], [9.856, 4.821, 7.941], [5.479, 5.48, 1.889], [0.045, 9.16, 4.463], [0.67, 5.326, 5.331], [0.923, 3.177, 6.598], [5.2, 9.423, 8.419], [8.784, 7.083, 8.83], [1.648, 7.809, 3.079], [0.795, 5.425, 2.019], [9.695, 1.033, 4.503], [3.045, 2.653, 8.424], [2.753, 0.128, 9.155], [7.929, 5.531, 2.868], [5.943, 5.382, 4.768], [5.491, 1.275, 9.783], [3.835, 3.367, 5.395], [5.865, 9.024, 0.31], [2.042, 5.082, 8.224], [8.028, 9.218, 7.791], [2.159, 0.538, 3.844], [7.37, 4.073, 7.41], [3.572, 2.99, 0.459], [0.705, 3.18, 3.23], [4.665, 7.163, 9.589], [2.741, 5.382, 0.239], [0.179, 1.329, 9.451], [9.864, 6.856, 3.838], [2.741, 6.701, 5.904], [3.454, 10.616, 1.044], [3.213, 4.56, 2.983]], "Zr": [[1.384, 0.083, 0.025], [4.447, 0.742, 7.951], [9.19, 0.084, 8.481], [8.058, 1.982, 5.444], [9.942, 4.791, 3.226]]}}, "run_times": ["melt and quench on the learned potential PET-MAD-S 1.6 (with VASP's single points, to correct its pressure), 6 runs (101 atoms): 6,302 to 6,696 s each on 4 vCPUs (AMD EPYC).", "r²SCAN+rVV10 relaxation in VASP, 6 runs (101 atoms): 355 to 884 s each on 16 vCPUs (AMD EPYC, Intel Xeon).", "r²SCAN response to a field in VASP, 4 runs (101 atoms): 807 to 2,130 s each on 16 vCPUs (AMD EPYC, Intel Xeon).", "r²SCAN+rVV10 force constants in VASP, 4 runs (101 atoms): 501 to 893 s each on 16 vCPUs (AMD EPYC, Intel Xeon).", "r²SCAN+rVV10 elastic constants in VASP, 6 runs (101 atoms): 1,163 to 1,566 s each on 16 vCPUs (AMD EPYC).", "HSE06 levels in VASP, 4 runs (101 atoms): 251 to 369 s each on 16 vCPUs (AMD EPYC).", "r²SCAN optical spectrum in VASP, 4 runs (101 atoms): 706 to 952 s each on 16 vCPUs (AMD EPYC)."]}